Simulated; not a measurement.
{"formula": "CaSnTeO6", "space_group": "P312", "property": "Raman spectrum", "method": {"name": "harmonic modes at Γ, from force constants, Born charges and Raman tensors by perturbation theory in r²SCAN, with Placzek's formula for a powder's areas at 532 nm and 300 K, off resonance", "program": "The DFT code, with our own scripts for the modes, their symmetries and their areas", "known_error": "In our tests on 40 insulators, half of 110 measured Raman lines were met within 1.4%, and nine in ten within 7%; the line of largest area was the one that is measured strongest in 8 of 10 crystals (whose spectra we took from memory), and no efficiency was set against a measured one."}, "notes": ["Strongest means of largest area. Widths aren't calculated, and a narrow line may stand taller.", "Only a few kinds of bond are examined in naming a mode's motion, so it may also stretch others.", "Stability away from Γ wasn't calculated.", "The values leave out spin–orbit coupling.", "The remaining notes are on the crystal's structure and ground state.", "The gap in r²SCAN is typically 20 to 30% too narrow, by our tests."], "structure": {"cell": {"a": 5.282, "c": 5.007}, "sites": [["Ca", "1a", 0, 0, 0], ["Sn", "1d", "1/3", "2/3", 0.5], ["Te", "1f", "2/3", "1/3", 0.5], ["O", "6l", 0.3762, 0.0187, 0.7169]], "relaxed_in": "r²SCAN", "starting_structure": "a calculated one, made by putting other elements into a structure from the Materials Project or the Crystallography Open Database and relaxing it with the learned potential PET-OMat"}, "values": {"lines_allowed_by_symmetry": 11, "strongest_line_cm-1": 686, "strongest_line_percent_of_area": 62, "strongest_line_efficiency_1e-9_per_cm_per_sr": 210, "total_efficiency_1e-9_per_cm_per_sr": 340, "lines": [{"frequency_cm-1": 193, "symmetry": "E", "area_percent_of_strongest": "<1", "kinetic_energy_and_motion": "Ca 89%"}, {"frequency_cm-1": 227, "symmetry": "E", "area_percent_of_strongest": 6, "kinetic_energy_and_motion": "O 87%"}, {"frequency_cm-1": 296, "symmetry": "E", "area_percent_of_strongest": 2, "kinetic_energy_and_motion": "O 53%, Sn 40%"}, {"frequency_cm-1": 331, "symmetry": "E", "area_percent_of_strongest": "<1", "kinetic_energy_and_motion": "O 52%, Te 38%"}, {"frequency_cm-1": 339, "symmetry": "A1", "area_percent_of_strongest": 4, "kinetic_energy_and_motion": "O 100%"}, {"frequency_cm-1": 479, "symmetry": "E", "area_percent_of_strongest": 2, "kinetic_energy_and_motion": "O 96%; stretches Sn–O"}, {"frequency_cm-1": 531, "symmetry": "E", "area_percent_of_strongest": 1, "kinetic_energy_and_motion": "O 88%; stretches Sn–O and Te–O"}, {"frequency_cm-1": 574, "symmetry": "E", "area_percent_of_strongest": 4, "kinetic_energy_and_motion": "O 100%; stretches Te–O"}, {"frequency_cm-1": 625, "symmetry": "A1", "area_percent_of_strongest": 35, "kinetic_energy_and_motion": "O 100%; stretches Sn–O"}, {"frequency_cm-1": 662, "symmetry": "E", "area_percent_of_strongest": 4, "kinetic_energy_and_motion": "O 95%; stretches Te–O"}, {"frequency_cm-1": 686, "symmetry": "A1", "area_percent_of_strongest": 100, "kinetic_energy_and_motion": "O 100%; stretches Te–O"}], "optical_modes_by_where_symmetry_allows_them": {"Raman": "3A1", "infrared": "5A2", "Raman and infrared": "8E"}, "mean_electronic_permittivity": 3.35}, "ground_state": {"method": "r²SCAN", "program": "dft", "energy_above_hull_meV_per_atom": 0, "magnetic_order": "none"}, "notes_on_the_results": {"notes": ["In the vibration at 686 cm⁻¹, with the largest move of an atom taken as 0.1 Å, the first-order changes of length include +0.10 Å for Te–O (1.94 Å long) and −0.07 Å for Ca–O (2.40 Å long).", "Polar modes are given at their transverse frequencies, with only the Raman area that is scattered within about 15 cm⁻¹ of those. Their longitudinal and oblique waves scatter at other frequencies, up to 719 cm⁻¹, and are left out of the lines, the total and the shares."]}, "run_times": {"this_property": ["r²SCAN DFPT Γ-point phonons, permittivity and Born charges with their ground state (9 atoms, 96 k-points, further k-points of its own for the field's response): 27 s on 4 vCPUs (AMD EPYC 9R45).", "r²SCAN DFPT Raman tensors and χ⁽²⁾ with their ground state (9 atoms, 3×3×3 k-mesh, 80-point k-mesh for the density and further k-points of its own for the field's response): 40 s on 16 vCPUs (Intel Xeon).", "Together these used 12 vCPU-minutes."]}}